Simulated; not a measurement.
{"formula": "Cs5SbS4F2", "space_group": "Amm2", "property": "Mössbauer parameters", "of": {"nucleus": "121Sb"}, "method": {"name": "r²SCAN+rVV10", "program": "dft", "known_error": "In our tests its isomer shifts missed 16 measured ones by 0.5 mm/s on average, and its quadrupole couplings missed 83 measured ones of various elements, three of them Sb's, by 10% in the median."}, "notes": ["The parameters are for atoms at rest. Velocities are for the γ ray of 37.13 keV. The coupling is eQVzz, for the ground level's tabulated quadrupole moment Q of −543 mb (Stone, IAEA, INDC(NDS)-0833, 2021).", "The isomer shift is against InSb, from the density at the nucleus by a straight line that is fitted to the measured shifts of 16 sites. In our tests that line put InSb itself at +0.47 mm/s, and not at zero. How well it ranks similar crystals hasn't been tested.", "Spin–orbit coupling is left out, which can move the gradients at and beside Sb. In our tests it moved some heavy elements' by next to nothing, and Bi's in Bi₂Se₃ by over half.", "Where the asymmetry is near 1, the signs and Vzz's axis say little.", "The remaining notes are on the crystal's structure and ground state.", "The gap in r²SCAN+rVV10 is typically 20 to 30% too narrow, by our tests."], "values": {"sites": {"Sb": {"isomer_shift_mm_per_s": 3.03, "quadrupole_coupling_mm_per_s": 0.55, "Vzz_1e21_V_per_m2": 1.26, "asymmetry": 0.98}}}, "structure": {"cell": {"a": 9.03, "b": 12.32, "c": 7.836}, "sites": [["Cs", "2a", 0, 0, 0], ["Cs", "8f", 0.2263, 0.1992, 0.3934], ["Sb", "2b", 0.5, 0, 0.8947], ["S", "4c", 0.288, 0, 0.7218], ["S", "4e", 0.5, 0.1503, 0.0766], ["F", "4d", 0, 0.2128, 0.1303]], "relaxed_in": "r²SCAN+rVV10", "starting_structure": "a calculated one from the Alexandria database"}, "ground_state": {"method": "r²SCAN+rVV10", "program": "dft", "energy_above_hull_meV_per_atom": 73, "magnetic_order": "none"}, "notes_on_the_results": {"notes": ["At Sb the asymmetry is so near 1 that the quadrupole coupling and Vzz have no sign.", "By Löwdin's projections, Sb's valence shell holds 1.31 s and 2.46 p electrons, of which the p orbital along the axis of Vzz holds 0.82 electrons, and the two across it 0.82 each on average. These counts move charge from anions to cations, so they compare only between sites with like neighbours, and to about 0.03 electron. In our tests an imbalance of under 0.2 electron followed the gradient poorly. In a few test crystals an s electron was worth about −19 mm/s of shift, and a p electron +1."]}, "run_times": {"this_property": ["r²SCAN+rVV10 single point with electric field gradients (12 atoms, 96 k-points): 36 s on 4 vCPUs (Intel Xeon).", "r²SCAN+rVV10 single point (12 atoms, 96 k-points): 75 s on 4 vCPUs (Intel Xeon).", "Together these used 7.4 vCPU-minutes."]}}